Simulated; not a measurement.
{"formula": "SiBr4", "space_group": "P2_1/c", "property": "Bader charges", "method": {"name": "r²SCAN+rVV10, with Bader's analysis of the density", "program": "our DFT code", "known_error": "In our tests on over 100 crystals, our DFT code's and VASP's mean charges of an element differed by 0.01 e in the median, and by about 0.3 e at most, in perchlorates, where our DFT code's match a calculation with all the electrons."}, "notes": ["A Bader charge is not an oxidation state: in a salt it's usually smaller, and in an alloy it also counts how the atoms share the space.", "Our own script averages the atoms' charges, and gives any maximum of the density on a bond between two like atoms of a non-metal or metalloid to those atoms.", "The remaining notes are on the crystal's structure and ground state.", "In a crystal of molecules, the gap in r²SCAN+rVV10 was typically 35 to 45% narrower than by G₀W₀ in our tests."], "structure": {"cell": {"a": 9.997, "b": 6.639, "c": 10.096, "beta": 102.11}, "sites": [["Si", "4e", 0.2515, 0.0746, 0.1382], ["Br", "4e", 0.0788, 0.5801, 0.6973], ["Br", "4e", 0.1929, 0.1126, 0.5828], ["Br", "4e", 0.3044, 0.5813, 0.4645], ["Br", "4e", 0.4287, 0.0711, 0.3087]], "relaxed_in": "r²SCAN+rVV10", "starting_structure": "a measured one from the Crystallography Open Database"}, "values": {"mean_charges_e": {"Si": 2.69, "Br": -0.67}, "mean_basin_volumes_Å3": {"Si": 6.1, "Br": 39.4}}, "ground_state": {"method": "r²SCAN+rVV10", "program": "our DFT code", "energy_above_hull_meV_per_atom": 0, "magnetic_order": "none"}, "run_times": {"this_property": ["Our DFT code, r²SCAN+rVV10 single point with Bader charges (20 atoms, 54 k-points): 15 s on 16 vCPUs (AMD EPYC)."]}}